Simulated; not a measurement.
{"formula": "Ba2BiInSe5", "space_group": "Cmc2_1", "property": "point defect", "of": {"defect": "Sn on Bi's site"}, "method": {"name": "HSE06 supercell at one k-point, with the atoms held where r²SCAN+rVV10 left them after a search in PBEsol, and corrected for its size", "program": "VASP 6.6.1, with our DFT code for the band gap and the permittivities, and pydefect 0.10.1 for the correction", "known_error": "Twenty donors' levels were 0.13 eV from measured ones on average, but the eight deeper than 0.1 eV were 0.3 off and the worst 1.2."}, "notes": ["Charges from +1 to −1 were calculated, in a supercell of 54 atoms whose images lie 11.5 Å apart. There, at one mean-value k-point, away from Γ, VASP relaxed nine defect structures with PBEsol, and then, with r²SCAN+rVV10, the best at each charge that the defect held. A relaxation stops, often at its first step in the second functional, once it is predicted to gain under 4 meV more in the first or 8 meV in the second, and that gain is counted. One that runs out of steps may have up to 50 meV left. The size correction (after Kumagai and Oba) uses a static permittivity of 16 to 37 by axis.", "Only the nearest neighbours are listed, so longer bonds may be left out."], "caution": "The crystal's structure or ground state is in some doubt; see the notes after the results.", "structure": {"cell": {"a": 4.325, "b": 19.093, "c": 13.23}, "sites": [["Ba", "4a", 0, 0.1134, 0], ["Ba", "4a", 0, 0.129, 0.3735], ["Bi", "4a", 0, 0.2163, 0.6632], ["In", "4a", 0, 0.442, 0.2438], ["Se", "4a", 0, 0.045, 0.6322], ["Se", "4a", 0, 0.2847, 0.0177], ["Se", "4a", 0, 0.3125, 0.32], ["Se", "4a", 0, 0.3585, 0.6843], ["Se", "4a", 0, 0.4957, 0.914]], "relaxed_in": "r²SCAN+rVV10", "starting_structure": "a measured one from the Crystallography Open Database"}, "values": {"host_band_gap_eV": 1.78, "stable_charges": [1, -1], "further_charges_may_be_stable": true, "transition_levels": [{"charges": "+1/-1", "above_valence_band_eV": 1.01, "below_conduction_band_eV": 0.77}]}, "ground_state": {"method": "r²SCAN+rVV10", "program": "our DFT code", "energy_above_hull_meV_per_atom": 0, "magnetic_order": "none"}, "notes_on_the_results": {"notes": ["VASP then ran HSE06 on three of the defect's structures and on the perfect cell, with the atoms held. Those are the states that were stable in r²SCAN or might become so, and the hybrid hasn't tested any other charge. The valence-band top is the perfect cell's highest level, moved by r²SCAN's step from its k-point to the true top, and the gap of 1.8 eV is HSE06's by our DFT code. These values leave out spin–orbit coupling, which narrows the ground state's gap by 0.10 eV.", "As the Fermi level rises through the gap, the defect's charge goes from +1 to −1. (+1/−1) lies 1.01 eV above the valence-band top and 0.77 eV below the conduction-band bottom. It takes more than one electron at once, but there the charge 0 lies 0.03 eV higher, so near that a negative U isn't shown.", "Counting from the valence-band top, the study from r²SCAN+rVV10's energies, in the same gap, has (+1/0) at 0.95 eV; (0/−1) at 0.98 eV.", "At a charge of −1, it has 6 Se at 2.75 to 3.40 Å, where Bi had 6 Se at 2.73 to 3.30 Å. At a charge of +1, it has 6 Se at 2.59 to 3.12 Å, where Bi had 6 Se at 2.73 to 3.30 Å.", "The remaining notes are on the crystal's structure and ground state.", "Spin–orbit coupling narrows the gap in r²SCAN+rVV10 little, if at all. In our tests on such compounds of Pb, Bi or Po, that gap was typically 20 to 30% narrower than HSE06's, which may itself be too wide."]}, "run_times": {"this_property": ["Our DFT code, r²SCAN single point, 2 runs (18 atoms): 53 s (20 k-points) and 2.5 min (80 k-points) on 4 vCPUs (Intel Xeon).", "Our DFT code, r²SCAN single point with band energies (18 atoms, 20 k-points, bands at 48 k-points): 37 s on 16 vCPUs (AMD EPYC).", "Our DFT code, r²SCAN single point with band energies, 3 runs (18 atoms): from 70 s (20 k-points, bands at 6 k-points) to 82 s (60 k-points, bands at 4 k-points) on 4 vCPUs (Intel Xeon), summing to 3.9 min.", "Our DFT code, HSE06 single point with band energies (18 atoms, 24 k-points, bands at 1 k-point): 3.5 min on 32 vCPUs (AMD EPYC).", "Our DFT code, r²SCAN DFPT Γ-point phonons, permittivity and Born charges with their ground state (18 atoms, 40 k-points, further k-points of its own for the field's response): 18 min on 4 vCPUs (Intel Xeon 6975P-C).", "pydefect, finite-size charge corrections, 10 runs: 2 to 4 s each on 4 vCPUs (AMD EPYC), summing to 26 s.", "Its runs, timed or not, include those on the perfect crystal, and the semilocal search for the defect's structures."]}}